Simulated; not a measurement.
{"formula": "Cu12Sb3AsS16", "space_group": "Amm2", "property": "surface energy and work function", "of": {"face": "(1 0 0)", "terminations": ["Cu2S2, with CuAsS2 at 1.82 Å beneath it as cut", "CuSbS2, with S at 1.81 Å, 2 Cu at 1.91 Å, S at 2.01 Å, CuSbS2 at 3.82 Å and S at 5.62 Å beneath it as cut"]}, "method": {"name": "r²SCAN on a slab", "program": "dft", "known_error": "In our r²SCAN tests, work functions were 0.2 eV too low on average and up to 0.7 (37 faces of 16 crystals), and five elements' mean surface energies within 21% of measurement; compounds' are untested."}, "notes": ["The surface stress is rough: in our test on one face of a metal, it went from 0.8 to 1.9 N/m with the mesh and the thickness.", "The cut breaks 7.4 Cu–S (2.29 to 2.30 Å) and 2.5 Sb–S (2.42 Å) bonds per nm², for the two new faces together.", "The slab's two sides differ, so its energy and stress are their means, and any pair of numbers is in the order of the terminations.", "The slab is bare and stoichiometric. A learned potential (PET-OMat) chose its cut and starting positions, from which r²SCAN relaxed it, with its middle held. A reconstruction may have been missed, and no other thickness was tried.", "The values leave out spin–orbit coupling.", "The remaining notes are on the crystal's structure and ground state.", "r²SCAN puts Cu's and Ag's filled d levels too high, so such a compound's gap is typically 0.6 to 1.1 eV too narrow, and can close."], "caution": "Some of these results are doubtful; see the notes after them.", "values": {"mean_surface_energy_J_per_m2": 0.33, "work_function_eV": [5.75, 5.35], "mean_tensile_surface_stress_averaged_over_directions_N_per_m": 0.6, "outer_atoms_move_out_from_slab_middle_A": [{"S": {"least": -0.13, "greatest": 0.26}, "Cu": -0.55}, {"Sb": 0.23, "S": 0.03, "Cu": -0.56}]}, "structure": {"cell": {"a": 15.115, "b": 7.553, "c": 10.681}, "sites": [["Cu", "2a", 0, 0, 0.0002], ["Cu", "2b", 0.5, 0, 0], ["Cu", "4c", 0.2559, 0, 0.4985], ["Cu", "8f", 0.1261, 0.2489, 0.2496], ["Cu", "8f", 0.379, 0.2481, 0.2489], ["Sb", "2a", 0, 0, 0.4998], ["Sb", "4c", 0.2506, 0, 0.9996], ["As", "2b", 0.5, 0, 0.4979], ["S", "4c", 0.1194, 0, 0.8684], ["S", "4c", 0.1332, 0, 0.37], ["S", "4c", 0.3783, 0, 0.3711], ["S", "4c", 0.3809, 0, 0.8673], ["S", "4d", 0, 0.2384, 0.1327], ["S", "4e", 0.5, 0.2515, 0.1215], ["S", "8f", 0.2521, 0.2392, 0.6321]], "relaxed_in": "r²SCAN", "starting_structure": "a calculated one from the Materials Project", "slab": {"atoms": 32, "thickness_A": 15.1, "surface_cell": {"a": 6.54, "b": 6.54, "gamma": 109.5}}}, "ground_state": {"method": "r²SCAN", "program": "dft", "energy_above_hull_meV_per_atom": 19, "magnetic_order": "none"}, "notes_on_the_results": {"notes": ["The atoms of so soft a crystal can stay where the learned potential left them, with forces under the limit, so the outer atoms' moves are unsure.", "Another cut of this face gives 0.35 J/m², as the mean of its two sides."]}, "run_times": {"this_property": ["The learned potential PET-OMat, first guess at the structure, which DFT may not use (32 atoms): 11 s on 4 vCPUs (AMD EPYC).", "The learned potential PET-OMat, screening and relaxations of candidate slabs, 4 runs: from 82 s (at most 112 atoms, 1 face) to 7.5 min (at most 166 atoms, 3 faces) on 16 vCPUs (AMD EPYC), summing to 16 min.", "r²SCAN relaxation in a fixed cell, 5 runs (cell with vacuum): from 56 s (32 atoms, 36 k-points, 5 steps) to 3.3 min (96 atoms, 12 k-points, 6 steps) on 16 vCPUs (AMD EPYC), summing to 9.0 min.", "r²SCAN single point, 8 runs: from 52 s (32 atoms, 81 k-points, cell with vacuum) to 3.5 min (96 atoms, 24 k-points, cell with vacuum) on 16 vCPUs (AMD EPYC), summing to 15 min.", "Together these used 11 vCPU-hours.", "These runs were for 5 cuts of its faces together."]}}